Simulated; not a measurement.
{"material": "amorphous Al₅₄Y₃₂Sr₁₄ oxynitride with 12% N", "nominal_atomic_percent": {"Al": 22.99, "N": 6.89, "O": 50.54, "Sr": 5.96, "Y": 13.62}, "how_its_cells_were_made": "The learned potential PET-MAD-S 1.6 cooled 6 melts of about 101 atoms (starting temperature 3500 to 4100 K) at 78 to 91 K/ps, with its pressure corrected to DFT's, to 45% of their starting temperature, and then to 300 K in a few ps. VASP, in r²SCAN+rVV10 without spin, then relaxed each glass's atoms and volume at 0 K. Springs kept the hot anions from pairing. So fast a quench leaves more disorder than a real glass has, and the composition may really crystallise or unmix.", "cell": "Number 4 of 6. One cell's values scatter about the glass's.", "atoms_in_the_cell": {"Al": 23, "N": 7, "O": 51, "Sr": 6, "Y": 14}, "structure": {"method": "A learned potential's quench, last relaxed in r²SCAN+rVV10 by our DFT code.", "cubic_cell_side_angstrom": 11.091, "positions_angstrom": {"Al": [[2.64, 9.14, 2.63], [9.49, 8.39, 9.65], [4.23, 2.09, 5.1], [10.16, 7.18, 6.88], [7.7, 5.91, 9.51], [7.73, 3.17, 7.02], [1.11, 2.4, 4.38], [9.93, 9.91, 6.96], [5.39, 8.09, 2.13], [9.66, 2.95, 9.25], [0.19, 10.79, 3.1], [5.56, 5.28, 0.86], [7.23, 8.52, 7.57], [2.65, 0.44, 1.23], [7.51, 7.74, 0.81], [10.1, 4.75, 5.32], [4.21, 9.72, 7.97], [3.12, 0.69, 9.41], [4.42, 5.13, 5.52], [7.48, 6.14, 6.24], [10.93, 4.2, 2.4], [4.4, 9.33, 10.91], [4.76, 2.91, 7.84]], "N": [[8.68, 4.38, 9.72], [8.35, 4.56, 5.93], [4.64, 3.72, 4.43], [8.65, 7.06, 10.67], [7.17, 6.7, 7.96], [8.75, 9.4, 8.28], [6.06, 8.98, 0.55]], "O": [[3.78, 5.1, 0.88], [0.55, 5.11, 1.02], [11.05, 0.17, 7.15], [5.74, 9.14, 3.47], [5.85, 6.21, 5.47], [1.95, 0.81, 10.74], [5.02, 0.95, 4.02], [3.66, 10.06, 1.27], [1.28, 8.16, 1.95], [9.58, 3.05, 2.25], [3.72, 7.68, 2.31], [1.75, 5.96, 9.56], [2.48, 1.78, 5.3], [6.29, 6.62, 1.7], [0.12, 8.64, 6.66], [6.05, 3.73, 1.5], [9.09, 1.71, 10.38], [8.42, 8.14, 2.23], [1.41, 3.28, 2.89], [7.5, 1.98, 5.69], [4.91, 1.68, 6.64], [0.14, 8.74, 10.28], [3.13, 6.28, 5.25], [0.25, 3.45, 9.32], [1.88, 10.85, 2.65], [8.9, 9.77, 10.95], [3.33, 8.1, 10.3], [7.68, 0.16, 3.13], [8.85, 10.53, 5.71], [3.79, 1.71, 1.44], [2.51, 10.59, 8.23], [4.13, 4.45, 7.22], [4.48, 10.73, 9.79], [0.02, 5.83, 6.32], [6.45, 3.07, 8.33], [6.15, 5.31, 10.31], [3.44, 8.15, 7.49], [9.15, 2.37, 7.7], [10.64, 11.03, 1.48], [6.79, 1.0, 0.42], [0.16, 0.92, 4.3], [8.81, 7.34, 5.74], [3.55, 2.36, 9.02], [2.56, 9.13, 4.43], [6.65, 8.97, 5.95], [5.88, 9.25, 8.49], [10.49, 9.32, 3.59], [10.37, 7.06, 8.59], [4.27, 10.28, 6.28], [10.49, 5.29, 3.69], [0.04, 3.27, 5.49]], "Sr": [[10.87, 0.08, 9.83], [2.11, 3.4, 10.79], [1.58, 4.28, 7.34], [7.2, 3.64, 3.76], [4.7, 6.45, 8.65], [0.97, 7.21, 4.41]], "Y": [[8.23, 9.04, 4.17], [10.54, 5.54, 10.2], [7.02, 3.08, 10.54], [5.7, 0.08, 2.16], [4.47, 8.18, 5.28], [3.78, 3.54, 2.48], [2.01, 10.7, 6.0], [10.29, 8.77, 1.36], [1.54, 8.0, 8.69], [8.87, 1.12, 1.49], [9.69, 1.43, 5.82], [6.3, 0.12, 5.59], [2.32, 6.74, 0.67], [7.12, 10.44, 10.03]]}}, "density": {"method": "The volume that VASP's r²SCAN+rVV10 gave after the learned potential's quench.", "known_error": "It was 4% from the measured density (root mean square) in 45 oxide glasses and dense films.", "g_per_cm3": 4.02}, "thermal_conductivity": {"method": "Calculated by the harmonic theory of Allen and Feldman, in r²SCAN+rVV10 without spin, by our plane-wave PAW DFT code. That relaxed the cell's atoms again at its volume, to 0.003 eV/Å, and found its force constants by perturbation theory, at 500 eV and Γ. They were interpolated to 4×4×4 wavevectors, with the long-ranged forces of the Born charges. A mode's diffusivity sums its couplings to the others by the heat flux, and we gave that sum's delta function a Gaussian's standard deviation of 1.2 meV, which is four spacings of the lower half of the modes. The modes have Bose–Einstein statistics, and the structure is frozen at every temperature. Anharmonicity, the long free paths of sound waves, any electrons' heat and a film's interfaces are left out.", "known_error": "It usually reads low, and it failed its check on films. For about 55 bulk oxide glasses at room temperature, it gave a median 0.8 of the measured value, and 0.65 to 1.1 for eight in ten. About a quarter of those were measured as diffusivities, which we multiplied by our own heat capacities. For 19 oxide and nitride films the median was 0.8 too, but that range was 0.5 to 1.6, and it predicted the changes between one laboratory's films no better than assuming none. In–Zn and In–Ga–Zn oxides read 0.45 to 0.75, and no oxide of Hf or Zr could be checked. Other temperatures are nearly unchecked, and the cold values can be much lower still, as Si₃N₄'s was at 100 K.", "at_300_k_w_per_m_k": 0.841, "along_x_y_and_z_at_300_k_w_per_m_k": [0.915, 0.829, 0.781], "by_temperature_w_per_m_k": {"100 K": 0.418, "150 K": 0.583, "200 K": 0.7, "250 K": 0.783, "300 K": 0.841, "400 K": 0.916, "500 K": 0.958, "600 K": 0.983}}, "dielectric_response": {"method": "Perturbation theory in r²SCAN+rVV10 by our DFT code, on a shifted 2×2×2 mesh, with the ions' part from the harmonic modes at Γ. One soft mode can dominate that part in a cell.", "known_error": "These weren't themselves checked against measurements. In 356 oxide cells both constants were a median 2% above those of a method in VASP, whose static constant erred by about 25% against measured oxides. That one was 1.6 to 1.8 times too high for five of nine films with much La or Zr, and only 0.4 to 0.6 of the four highest measured constants, those of Nb₂O₅, SrTa₂O₆, LaLuO₃ and a bismuth borate.", "electronic_dielectric_constant": 3.38, "static_dielectric_constant": 13.1, "mean_born_charges_e": {"Al": 2.55, "N": -2.37, "O": -2.09, "Sr": 2.49, "Y": 3.55}}, "run_times": ["r²SCAN+rVV10 relaxation, perturbation theory with a field and Allen–Feldman sums in our DFT code (101 atoms): 505 s on 16 vCPUs (AMD EPYC)."]}